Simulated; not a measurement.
{"formula": "Ca4MgZn", "space_group": "P4/mmm", "property": "plasma frequency and Fermi velocity", "method": {"name": "r²SCAN", "program": "The DFT code and BoltzTraP2 26.3.1", "known_error": "In our tests on 28 metals, its plasma frequencies missed the measured ones by 13% in the median and were mostly too high, most of all in the magnets Fe and FeSn, at 1.7 and 2.6 times the measured."}, "notes": ["BoltzTraP2 interpolated the bands from 1710 irreducible k-points. The sums over the Fermi surface are at 300 K, without spin–orbit coupling. The plasma frequency is Drude's, unscreened. All electrons are taken to have one mean free path λ, which isn't calculated. Correlations that make electrons heavier are left out."], "structure": {"cell": {"a": 3.79, "c": 13.662}, "sites": [["Ca", "2g", 0, 0, 0.3727], ["Ca", "2h", 0.5, 0.5, 0.156], ["Mg", "1a", 0, 0, 0], ["Zn", "1d", 0.5, 0.5, 0.5]], "relaxed_in": "r²SCAN", "starting_structure": "a calculated one from the Alexandria database"}, "values": {"plasma_frequency_eV": 4.34, "rms_fermi_velocity_1e5_m_per_s": 5.24, "resistivity_times_mean_free_path_1e-16_ohm_m2": 14.7, "lowest_plasma_frequency_eV": 4.11, "highest_plasma_frequency_eV": 4.45, "resistivity_times_mean_free_path_along_best_axis_1e-16_ohm_m2": 14.3, "resistivity_times_mean_free_path_along_worst_axis_1e-16_ohm_m2": 15.5}, "ground_state": {"method": "r²SCAN", "program": "dft", "energy_above_hull_meV_per_atom": 17, "magnetic_order": "none"}, "notes_on_the_results": {"notes": ["The plasma frequency is 4.45 eV in the ab plane and 4.11 along c, with a root mean square of 4.34. On their own k-mesh, these sums have 0.86 states per eV and atom at the Fermi level.", "The resistivity times λ is 14.3 × 10⁻¹⁶ Ω m² in the ab plane and 15.5 along c, with a harmonic mean of 14.7.", "The remaining notes are on the crystal's structure and ground state.", "The crystal lies 17 meV per atom above another structure of this formula, one built by analogy with a form of Ca₄MgAu, in space group F-43m."]}, "run_times": {"this_property": ["r²SCAN single point with band energies, 2 runs (6 atoms, 256 k-points): 14 s (bands at 112 k-points) and 19 s (bands at 56 k-points) on 4 vCPUs (AMD EPYC).", "r²SCAN single point with band energies, 7 runs (6 atoms, 256 k-points): from 8 s (bands at 270 k-points) to 18 s (bands at 1,710 k-points) on 16 vCPUs, summing to 76 s.", "BoltzTraP2, band interpolation and Boltzmann transport, 5 runs (6 atoms, 6 bands): from 7 s (112 irreducible k-points) to 20 s (1,710 irreducible k-points) on 4 vCPUs (AMD EPYC), summing to 49 s.", "Together these used 26 vCPU-minutes."]}}